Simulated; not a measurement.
{"formula": "K2Ni3S4", "space_group": "Fddd", "property": "electric field gradients and quadrupole couplings", "method": {"name": "r²SCAN", "program": "our DFT code", "known_error": "In our tests on 74 crystals, 83 quadrupole couplings of various elements lay typically 10% from the measured ones, and within 25% four times in five, though small ones can be far off."}, "notes": ["The gradients are for atoms at rest. Vzz is the tensor's principal value of largest size. A coupling is the size of eQVzz/h, for the isotope's tabulated quadrupole moment Q (Stone, IAEA, INDC(NDS)-0833, 2021). A site's number counts its element's sites in the structure's order."], "caution": "Some of these results are doubtful; see the notes after them.", "structure": {"origin_choice": 2, "cell": {"a": 5.717, "b": 10.016, "c": 26.219}, "sites": [["K", "16g", 0.125, 0.125, 0.5458], ["Ni", "8a", 0.125, 0.125, 0.125], ["Ni", "16g", 0.125, 0.125, 0.3744], ["S", "32h", 0.121, 0.2912, 0.0699]], "relaxed_in": "r²SCAN", "starting_structure": "a measured one from the Crystallography Open Database"}, "values": {"sites": {"K": {"Vzz_1e21_V_per_m2": -1.09, "asymmetry": 0.25, "Vzz_axis": "towards a neighbouring S", "isotope": "39K", "quadrupole_coupling_size_MHz": 1.59, "highest_NQR_line_MHz": 0.802}, "Ni1": {"Vzz_1e21_V_per_m2": -11.6, "asymmetry": 0.47, "isotope": "61Ni", "quadrupole_coupling_size_MHz": 45.4, "highest_NQR_line_MHz": 23.5}, "Ni2": {"Vzz_1e21_V_per_m2": -11.0, "asymmetry": 0.52, "isotope": "61Ni", "quadrupole_coupling_size_MHz": 43.0, "highest_NQR_line_MHz": 22.5}, "S": {"Vzz_1e21_V_per_m2": -2.23, "asymmetry": 0.44, "isotope": "33S", "quadrupole_coupling_size_MHz": 3.74, "highest_NQR_line_MHz": 1.93}}}, "ground_state": {"method": "r²SCAN", "program": "our DFT code", "energy_above_hull_meV_per_atom": 0, "magnetic_order": "none"}, "notes_on_the_results": {"notes": ["The gradient at Ni1 and Ni2 is less sure than the known error says. In our repeats of gradients over 0.3 × 10²¹ V/m² that passed our other checks, our DFT code's and VASP's sizes differed by over a quarter at 17 of 48 sites of Ni and 12 of 44 of Ir, against 4% of all others.", "The remaining notes are on the crystal's structure and ground state.", "At its size, the gap in r²SCAN is typically 20 to 40% too narrow, by our tests, and can be under half the real one."]}, "run_times": {"this_property": ["Our DFT code, r²SCAN single point with electric field gradients (18 atoms, 120 k-points): 29 s on 4 vCPUs (AMD EPYC)."]}}